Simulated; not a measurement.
{"film": "amorphous InGaZnO₄", "defect": "one added H", "method": "Plane-wave PAW DFT in VASP 6.6.1, with the potentials In_d, Ga_d_GW, Zn, O and H, at 450 eV, in a periodic amorphous cell of about 72 metal atoms, made self-consistent at the one k-point (¼, ¼, ¼). Each run begins with a rough one in PBEsol, which in a charged cell gives a BRMIX warning, as it starts from neutral atoms. Every run is a single point at a structure that r²SCAN relaxed in our DFT code, in a cell that a learned potential had quenched. A defect's structure is a minimum from a search about one site. It needn't be the lowest there, nor its charge the stable one. The cell has one defect for about 100 O, and a uniform background cancels any charge. Its O are matched to the perfect film's by the least movement, which also names any vacant site, and a distance from the defect is from the nearest of that site and its H. r²SCAN and LAK are meta-GGAs, and HSE06 is a screened hybrid. A hyperfine coupling, as ESR or ENDOR sees it, is between the cell's one unpaired electron and a nucleus, with the atoms at rest, scalar relativity and no spin–orbit coupling. It has an isotropic (Fermi contact) part and a dipolar one, and its principal values include both. The core's polarisation is included for O, and left out for the metals. The nuclear g-factors are 5.586 for ¹H, −0.758 for ¹⁷O, 1.231 for ¹¹⁵In, 1.344 for ⁶⁹Ga and 0.350 for ⁶⁷Zn, from PySCF's table. An atom's spin is that within its own sphere, so the atoms' spins add up to less than one, and H's small sphere holds only about 37% of a neutral H atom's. The spread is the share of the atoms over which the spin lies, by the participation ratio of their spins' sizes. The pattern's standard deviation is that in field of all the ESR lines together, resolved splittings included, from the couplings of all the cell's In, Ga and H, taken as those isotopes, over all directions, at a g of 2 and in a much greater field. It isn't one line's width, and where one nucleus gives most of it, ESR may see separate lines. In, Ga and Zn count as bonded to O within 2.65, 2.35 and 2.5 Å, and to H within 2.45, 2.2 and 2.25, and H to O within 1.3.", "film's_making": "The film is modelled by 8 cubic, periodic and stoichiometric cells of 168 atoms, with no surface and no hydrogen of their own. A learned potential cooled each from a melt, at 10 K/ps from 1,900 to 700 K, at no pressure. r²SCAN relaxed the cells to zero pressure, though a cube keeps a shear stress of about 1 GPa, and aged them: it put a vacancy (neutral, and +2) or a proton at each O, or a hydride beside each metal atom, relaxed, undid that and relaxed again, and kept any form that was over 0.04 eV lower with no O–O or metal–metal bond. A wider search can still find lower ones. A sputtered or ALD film isn't made so, and its structure may differ.", "known_errors": "Such a form is almost never the stable one, and many sites have none. Of about 2,100, 99% lay over the mean of the two neighbouring charges in HSE06, and a neutral H atom by 1.7 to 3.2 eV. In eight small radicals in r²SCAN, each element's largest principal values were on average within 3% of those of PySCF with all electrons. In another, whose spin lies in a p orbital of O, r²SCAN's isotropic part there was 50% too large, and HSE06's 4%. At a Zn with spin in its d shell, the core's term that is left out can exceed the isotropic coupling. In six defects' cells in r²SCAN, four k-points moved the largest isotropic coupling by at most 3%, though in three the gap closed, so a larger cell, which wasn't tried, might not hold the electron so. LAK's and HSE06's values are at r²SCAN's structure, and would differ at their own. No second code has repeated a film.", "lab_check": "Against the largest principal values at ten nuclei, of interstitial Zn in ZnSe, H in CaF₂, muonium in MgO and the radicals ZnH, GaO and InO, HSE06's median miss was 5%, with eight within 30%, which passes our bars of 15% and three quarters. r²SCAN's was 5%, and LAK's 6%. But the only Ga and In among them, in GaO and InO, were 46 and 68% too small in HSE06, 30 and 44% in r²SCAN, and 10 and 12% in LAK. We found no measured coupling of a vacancy, or in a film.", "series": "Hyperfine couplings: added H atoms in amorphous InGaZnO₄", "cell": {"name": "cell 8, site 126", "atoms_with_no_defect": "In24 Ga24 Zn24 O96", "side_Å": 12.92, "film's_density_g/cm³": 5.84}, "charge": "0", "hydrogen_is": "H on metal", "atoms_within_4_Å_of_the_defect_or_described_below,_by_their_numbers_in_this_cell,_xyz_in_Å": "H 168: 0.00 0.00 0.00; Zn 61: 0.89 -1.30 0.53; O 77: -0.86 1.74 -0.26; O 166: 2.18 0.20 0.87; Ga 38: -1.97 0.94 0.98; O 113: -0.34 -2.37 -0.69; O 123: -2.63 -0.67 0.33; In 9: 1.84 2.04 -0.10; O 134: -1.16 0.47 2.56; Zn 60: -1.50 1.30 -2.04; Ga 41: -2.01 -1.70 -1.11; O 137: -0.17 -2.51 2.05; O 141: 2.29 1.11 -2.09; O 89: -2.16 -0.57 -2.56; Ga 35: -1.17 -1.33 2.98; O 126: 2.47 -2.41 0.86; O 107: 1.39 2.64 1.96; O 130: -0.29 1.36 -3.52; O 144: 0.79 -1.13 -3.59; Zn 50: -0.71 3.83 -0.26; Ga 45: 1.44 0.61 -3.64; Ga 37: 3.74 -1.02 1.02", "about_this_form": ["This form is a minimum in r²SCAN, but not in HSE06. Relaxing it in HSE06 in our DFT code led to another structure, with a move of 0.9 Å and a formation energy about 1.5 eV lower, whose highest electron lies in the conduction band. All values here, HSE06's included, are at r²SCAN's structure."], "electrons": "one fewer than O²⁻, OH⁻, H⁻ and H₂ need, as with a neutral H atom or a hole on O", "spin's_spread": {"r²SCAN": 0.036, "LAK": 0.036, "HSE06": 0.033}, "atom_with_the_most_spin_in_its_sphere": {"r²SCAN": "H 168", "LAK": "H 168", "HSE06": "H 168"}, "nuclei,_which_are_any_H_and_the_atoms_with_the_most_spin_or_contact_density": [{"nucleus": "¹H of atom 168", "neighbours_(and_how_many_O_each_metal_has)": "Zn at 1.66 Å (4 O); nearest O at 1.96 and 2.36 Å", "spin_in_s,_p_and_d": {"r²SCAN": "0.206 0.001 0.000", "LAK": "0.208 0.001 0.000", "HSE06": "0.232 0.001 0.000"}, "isotropic_coupling_MHz": {"r²SCAN": 803, "LAK": 804, "HSE06": 883}, "principal_values_MHz": {"r²SCAN": [801, 802, 805], "LAK": [801, 803, 806], "HSE06": [881, 882, 886]}}, {"nucleus": "¹⁷O of atom 166", "neighbours_(and_how_many_O_each_metal_has)": "Ga at 1.98 Å (5 O), Zn at 2.01 Å (4 O), In at 2.11 Å (5 O), In at 2.53 Å (6 O)", "from_the_defect_Å": 2.36, "in_the_perfect_film": "Ga at 1.92 Å (4 O), Zn at 1.93 Å (4 O), In at 2.10 Å (6 O)", "moved_from_there_Å": 0.19, "spin_in_s,_p_and_d": {"r²SCAN": "0.008 0.146 0.000", "LAK": "0.008 0.152 0.000", "HSE06": "0.008 0.145 0.000"}, "isotropic_coupling_MHz": {"r²SCAN": -67, "LAK": -73, "HSE06": -62}, "principal_values_MHz": {"r²SCAN": [-39, -40, -122], "LAK": [-46, -46, -126], "HSE06": [-34, -34, -117]}}, {"nucleus": "¹⁷O of atom 77", "neighbours_(and_how_many_O_each_metal_has)": "Ga at 1.85 Å (4 O), Zn at 1.95 Å (4 O), Zn at 2.09 Å (4 O); H at 1.96 Å", "from_the_defect_Å": 1.96, "in_the_perfect_film": "Ga at 1.84 Å (4 O), Zn at 1.95 Å (4 O), Zn at 2.13 Å (4 O), In at 2.51 Å (6 O)", "moved_from_there_Å": 0.13, "spin_in_s,_p_and_d": {"r²SCAN": "0.008 0.120 0.000", "LAK": "0.008 0.134 0.000", "HSE06": "0.008 0.116 0.000"}, "isotropic_coupling_MHz": {"r²SCAN": -66, "LAK": -73, "HSE06": -64}, "principal_values_MHz": {"r²SCAN": [-42, -43, -113], "LAK": [-49, -49, -122], "HSE06": [-42, -42, -110]}}, {"nucleus": "⁶⁷Zn of atom 61", "neighbours": "O at 1.96, 2.01, 2.04 and 2.21 Å; H at 1.66 Å; nearest metal Ga at 2.91 Å", "from_the_defect_Å": 1.66, "in_the_perfect_film": "O at 1.93, 1.99, 2.03 and 2.05 Å; nearest metal Ga at 2.82 Å", "moved_from_there_Å": 0.21, "spin_in_s,_p_and_d": {"r²SCAN": "0.003 0.015 0.084", "LAK": "0.003 0.013 0.088", "HSE06": "0.005 0.019 0.074"}, "isotropic_coupling_MHz": {"r²SCAN": 11.3, "LAK": 6.0, "HSE06": 12.8}, "principal_values_MHz": {"r²SCAN": [-10.4, 13.8, 30.4], "LAK": [8.6, -16.3, 25.8], "HSE06": [-7.4, 12.8, 32.9]}}, {"nucleus": "⁶⁷Zn of atom 50", "neighbours": "O at 1.87, 1.91, 1.94 and 2.09 Å; nearest metal Zn at 3.07 Å", "from_the_defect_Å": 3.91, "in_the_perfect_film": "O at 1.87, 1.92, 1.94 and 2.13 Å; nearest metal Zn at 3.05 Å", "moved_from_there_Å": 0.02, "spin_in_s,_p_and_d": {"r²SCAN": "-0.001 0.003 0.009", "LAK": "-0.001 0.003 0.010", "HSE06": "-0.001 0.003 0.005"}, "isotropic_coupling_MHz": {"r²SCAN": -4.0, "LAK": -4.3, "HSE06": -3.1}, "principal_values_MHz": {"r²SCAN": [-1.1, -4.4, -6.6], "LAK": [-1.2, -4.7, -7.1], "HSE06": [-0.8, -3.6, -4.8]}}, {"nucleus": "⁶⁹Ga of atom 38", "neighbours": "O at 1.83, 1.85, 1.86 and 1.87 Å; nearest metal Zn at 3.08 Å", "from_the_defect_Å": 2.39, "in_the_perfect_film": "O at 1.84, 1.84, 1.87 and 1.87 Å; nearest metal Zn at 3.05 Å", "moved_from_there_Å": 0.06, "spin_in_s,_p_and_d": {"r²SCAN": "-0.002 -0.004 0.000", "LAK": "-0.003 -0.004 -0.001", "HSE06": "-0.002 -0.004 0.000"}, "isotropic_coupling_MHz": {"r²SCAN": -40.0, "LAK": -46.5, "HSE06": -40.1}, "principal_values_MHz": {"r²SCAN": [-39.2, -39.4, -41.4], "LAK": [-45.4, -45.6, -48.6], "HSE06": [-39.4, -39.6, -41.5]}}, {"nucleus": "¹¹⁵In of atom 9", "neighbours": "O at 2.09, 2.11, 2.17, 2.19 and 2.24 Å; nearest metal Ga at 2.93 Å", "from_the_defect_Å": 2.75, "in_the_perfect_film": "O at 2.09, 2.10, 2.22, 2.22, 2.24 and 2.51 Å; nearest metal Ga at 2.96 Å", "moved_from_there_Å": 0.11, "spin_in_s,_p_and_d": {"r²SCAN": "-0.002 -0.002 -0.001", "LAK": "-0.002 -0.003 -0.001", "HSE06": "-0.002 -0.002 -0.001"}, "isotropic_coupling_MHz": {"r²SCAN": -49.1, "LAK": -54.9, "HSE06": -53.6}, "principal_values_MHz": {"r²SCAN": [-47.6, -48.2, -51.6], "LAK": [-53.0, -54.0, -57.7], "HSE06": [-51.9, -52.7, -56.3]}}, {"nucleus": "⁶⁹Ga of atom 37", "neighbours": "O at 1.86, 1.89, 1.89, 1.98 and 2.18 Å; nearest metal Zn at 2.91 Å", "from_the_defect_Å": 4.01, "in_the_perfect_film": "O at 1.84, 1.87, 1.88 and 1.92 Å; nearest metal Zn at 2.82 Å", "moved_from_there_Å": 0.2, "spin_in_s,_p_and_d": {"r²SCAN": "-0.001 0.000 0.001", "LAK": "-0.002 0.000 0.001", "HSE06": "-0.001 0.001 0.001"}, "isotropic_coupling_MHz": {"r²SCAN": -27.9, "LAK": -30.5, "HSE06": -27.0}, "principal_values_MHz": {"r²SCAN": [-25.1, -29.1, -29.6], "LAK": [-27.9, -31.7, -32.1], "HSE06": [-24.2, -28.2, -28.6]}}], "ESR_pattern's_standard_deviation_mT": {"whole": {"r²SCAN": 15.6, "LAK": 15.8, "HSE06": 17.0}, "without_the_nucleus_that_adds_most": {"r²SCAN": 6.3, "LAK": 6.5, "HSE06": 6.3}}, "run_times": ["r²SCAN single point with spin, and hyperfine couplings, in VASP (169 atoms): 2,652 s on 16 vCPUs (AMD EPYC).", "LAK single point with spin, and hyperfine couplings, in VASP (169 atoms): 2,237 s on 16 vCPUs (AMD EPYC).", "HSE06 single point with spin, and hyperfine couplings, in VASP (169 atoms): 4,227 s on 32 vCPUs (AMD EPYC)."]}